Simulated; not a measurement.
{"formula": "Sc3Au2Sn3", "space_group": "P-62m", "property": "electric field gradients and quadrupole couplings", "method": {"name": "r²SCAN", "program": "dft", "known_error": "These runs use's own PAW data, which differ from the ground state's."}, "notes": ["The gradients are for atoms at rest. Vzz is the tensor's principal value of largest size. A coupling is the size of eQVzz/h, for the isotope's tabulated quadrupole moment Q (Stone, IAEA, INDC(NDS)-0833, 2021).", "Spin–orbit coupling is left out, which can move the gradients at and beside Au and Sn. In our tests it moved some heavy elements' by next to nothing, and Bi's in Bi₂Se₃ by over half."], "caution": "Some of these results are doubtful; see the notes after them.", "values": {"sites": {"Sc": {"Vzz_1e21_V_per_m2": 2.26, "asymmetry": 0.16, "isotope": "45Sc", "quadrupole_coupling_size_MHz": 12.0, "highest_NQR_line_MHz": 2.57}, "Au": {"Vzz_1e21_V_per_m2": 8.02, "asymmetry": 0.0, "Vzz_axis": "along c", "isotope": "197Au", "quadrupole_coupling_size_MHz": 106, "highest_NQR_line_MHz": 53.0}, "Sn": {"Vzz_1e21_V_per_m2": -9.77, "asymmetry": 0.3}}}, "structure": {"cell": {"a": 7.636, "c": 3.378}, "sites": [["Sc", "3f", 0.38, 0, 0], ["Au", "2d", "1/3", "2/3", 0.5], ["Sn", "3g", 0.7455, 0, 0.5]], "relaxed_in": "r²SCAN", "starting_structure": "a calculated one from the Alexandria database"}, "ground_state": {"method": "r²SCAN", "program": "dft", "energy_above_hull_meV_per_atom": 123, "magnetic_order": "none"}, "notes_on_the_results": {"notes": ["By Löwdin's projections in the DFT code, Au's d orbitals hold 9.59 electrons, and dxy + dx²−y² − (dxz + dyz)/2 − dz² is −0.05, with z along the axis of Vzz. These counts move charge from anions to cations, so they compare only between sites with like neighbours, and to about 0.03 electron. A positive imbalance makes Vzz more positive, but uneven p orbitals, which aren't counted, often outweigh it.", "The gradient at Au is less sure than the known error says. Those of linear gold(I) were 11 to 38% too small, and those of square-planar gold(III) up to 1.9 mm/s off, most of all where the measured one is near zero.", "At Sc and Sn, a coarser mesh of k-points may change the gradient by up to a quarter, or by 0.04 × 10²¹ V/m² where it is small."]}, "run_times": {"this_property": ["r²SCAN single point with electric field gradients (8 atoms, 2,904 k-points): 70 s on 4 vCPUs (Intel Xeon).", "r²SCAN single point with electric field gradients on a coarser k-mesh as a check (8 atoms, 1,539 k-points): 1.7 min on 4 vCPUs (Intel Xeon).", "r²SCAN single point (8 atoms, 735 k-points): 33 s on 4 vCPUs (AMD EPYC).", "Together these used 14 vCPU-minutes."]}}